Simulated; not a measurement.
{"formula": "Hf2Zr7Rh2", "space_group": "C2/m", "property": "plasma frequency and Fermi velocity", "method": {"name": "r²SCAN", "program": "The DFT code and BoltzTraP2 26.3.1", "known_error": "In our tests on 28 metals, its plasma frequencies missed the measured ones by 13% in the median and were mostly too high, most of all in the magnets Fe and FeSn, at 1.7 and 2.6 times the measured."}, "notes": ["BoltzTraP2 interpolated the bands from 5373 irreducible k-points. The sums over the Fermi surface are at 300 K, without spin–orbit coupling. The plasma frequency is Drude's, unscreened. All electrons are taken to have one mean free path λ, which isn't calculated. Correlations that make electrons heavier are left out.", "These are the figures of the magnetic order that is given, and can change much with that order."], "caution": "The crystal's structure or ground state is in some doubt; see the notes after the results.", "structure": {"cell": {"a": 5.6, "b": 8.735, "c": 10.044, "beta": 105.35}, "sites": [["Hf", "4g", 0, 0.2845, 0], ["Zr", "2c", 0, 0, 0.5], ["Zr", "4i", 0.139, 0, 0.7928], ["Zr", "8j", 0.0799, 0.3296, 0.6672], ["Rh", "4i", 0.2444, 0, 0.083]], "relaxed_in": "r²SCAN", "starting_structure": "a calculated one from the Alexandria database"}, "values": {"plasma_frequency_eV": 2.43, "rms_fermi_velocity_1e5_m_per_s": 2.0, "resistivity_times_mean_free_path_1e-16_ohm_m2": 18.6, "lowest_plasma_frequency_eV": 2.18, "highest_plasma_frequency_eV": 2.6, "resistivity_times_mean_free_path_along_best_axis_1e-16_ohm_m2": 17.2, "resistivity_times_mean_free_path_along_worst_axis_1e-16_ohm_m2": 21.0, "spin_polarisation_of_current_percent": 0}, "ground_state": {"method": "r²SCAN", "program": "dft", "energy_above_hull_meV_per_atom": 116, "magnetic_order": "ferromagnetic", "kind_of_order_is_decided_in_this_method": false}, "notes_on_the_results": {"notes": ["The plasma frequency is 2.60 eV along b, 2.48 at 5° from [10−1] and 2.18 at 28° from [101], with a root mean square of 2.43.", "The resistivity times λ is 17.2 × 10⁻¹⁶ Ω m² at 11° from [10−1], 18.0 along b and 21.0 at 21° from [101], with a harmonic mean of 18.6.", "The mean plasma frequency is 1.72 eV for the majority spin and 1.71 eV for the minority spin, which add in squares. In these sums the two spins have 0.62 and 0.60 states per eV and atom, with root-mean-square velocities of 1.98 and 2.01 × 10⁵ m/s. With one relaxation time, the current's spin polarisation is 0%.", "The remaining notes are on the crystal's structure and ground state.", "The magnetic order is undecided, since the lowest states are too close to rank with confidence. DFT often gives a metal weak moments that the real one lacks, so this one's may not be real."]}, "run_times": {"this_property": ["r²SCAN single point with band energies, 21 runs (11 atoms, 384 k-points, spin-polarised): from 47 s (bands at 98 k-points) to 5.1 min (bands at 597 k-points) on 16 vCPUs, summing to 40 min.", "BoltzTraP2, band interpolation and Boltzmann transport, 4 runs (11 atoms, 20 bands): from 6 s (98 irreducible k-points) to 33 s (1,944 irreducible k-points) on 4 vCPUs (AMD EPYC), summing to 53 s.", "BoltzTraP2, band interpolation and Boltzmann transport (11 atoms, 20 bands, 5,373 irreducible k-points): 75 s on 32 vCPUs (AMD EPYC).", "Together these used 11 vCPU-hours."]}}